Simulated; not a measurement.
{"formula": "Ho2(CO3)(OH)4", "space_group": "P2_1/c", "property": "orbital make-up of the electronic states", "method": {"name": "r²SCAN+rVV10, with Löwdin's projections of the states", "program": "our DFT code", "known_error": "In our tests on 61 crystals, our DFT code and VASP agreed within 0.05 eV on a centre and 1 point on a share nine times in ten, but another choice of orbitals often changes a share by 10 to 60% of itself, and typically moves a centre by 0.1 eV, or by 0.3 for an early metal's d and 0.7 for a metal's p."}, "notes": ["Our DFT code projects the states on free atoms' orbitals, made orthogonal by Löwdin's method, and our own script averages over energy, so counts and shares are approximate.", "A shell's centre is the mean energy of the middle 80% of its filled states, over all its element's atoms, and its marks are the means around their 10% and 90% points. Its count includes its share of the bonds, so a formally empty shell has one too.", "What a shell has below the lowest energy that is counted, as in the 2s bands of N, O and F, is left out, so its count can be short.", "Energies are from the valence-band top, and states are counted down to −12 eV. A shell may have gaps between its marks, so its centre is a mean and needn't be a level. Weight in a distant band can pull a mark far out, and the centre too.", "The shares of the highest filled and the lowest empty state are means over any states that are degenerate with them. Those within 0.3 eV can differ, since a flatter band nearby can outweigh that state.", "The d shell of Ho is wide enough to take in part of the neighbours' states, so its weight in the filled states can be too high.", "The remaining notes are on the crystal's structure and ground state.", "Ho is calculated as trivalent, with its 4f electrons held in the core, so their moment and levels are left out. Its PAW file is pslibrary's, regenerated with an added f projector that was set by agreement with VASP.", "The gap in r²SCAN+rVV10 is usually too narrow, but the 4f levels that are left out, above all Pr's and Tb's, can really lie inside a wide gap, and make the real one narrower still."], "caution": "Some of these results are doubtful; see the notes after them.", "structure": {"cell": {"a": 6.205, "b": 5.94, "c": 15.198, "beta": 96.96}, "sites": [["Ho", "4e", 0.0789, 0.2383, 0.318], ["Ho", "4e", 0.0917, 0.2519, 0.5655], ["H", "4e", 0.2719, 0.6711, 0.0768], ["H", "4e", 0.3142, 0.5282, 0.4454], ["H", "4e", 0.3248, 0.5022, 0.6974], ["H", "4e", 0.3309, 0.5457, 0.2131], ["C", "4e", 0.4007, 0.5739, 0.8826], ["O", "4e", 0.1208, 0.6318, 0.059], ["O", "4e", 0.171, 0.028, 0.1897], ["O", "4e", 0.1756, 0.0467, 0.947], ["O", "4e", 0.1943, -0.0051, 0.7337], ["O", "4e", 0.1938, 0.6134, 0.8736], ["O", "4e", 0.4555, 0.1219, 0.3562], ["O", "4e", 0.4651, 0.2218, 0.5851]], "relaxed_in": "r²SCAN+rVV10", "starting_structure": "a calculated one from the Materials Project"}, "values": {"filled_shells": {"Ho 5d": {"electrons_per_atom": 1.2, "centre_eV": -2.87, "lower_mark_eV": -6.1, "upper_mark_eV": -0.9}, "H 1s": {"electrons_per_atom": 0.3, "centre_eV": -5.08, "lower_mark_eV": -6.2, "upper_mark_eV": -3.7}, "C 2p": {"electrons_per_atom": 1.4, "centre_eV": -5.67, "lower_mark_eV": -6.3, "upper_mark_eV": -4.5}, "O 2p": {"electrons_per_atom": 4.9, "centre_eV": -2.45, "lower_mark_eV": -6.0, "upper_mark_eV": -0.4}}, "shares_within_0.3_eV_of_the_valence_band_top_percent": {"O 2p": 96, "Ho 5d": 2, "the rest": 2}, "shares_within_0.3_eV_of_the_conduction_band_bottom_percent": {"H 1s": 25, "Ho 5d": 7, "O 2p": 6, "C 2p": 4, "the rest": 57}, "shares_of_the_highest_filled_state_percent": {"O 2p": 97, "Ho 5d": 2, "the rest": 2}, "shares_of_the_lowest_empty_state_percent": {"H 1s": 26, "Ho 5d": 4, "O 2p": 4, "the rest": 66}}, "ground_state": {"method": "r²SCAN+rVV10", "program": "our DFT code", "energy_above_hull_meV_per_atom": 0, "magnetic_order_without_4f_moments": "none"}, "notes_on_the_results": {"notes": ["The rest of the states lies in shells that aren't named, such as most elements' outer s, or in no orbital, as between the atoms. At the conduction-band bottom it is so large that the named shells are a poor description. Most metals' empty p shells aren't projected on, so their neighbours' counts and shares take in part of that weight."]}, "run_times": {"this_property": ["Our DFT code, r²SCAN+rVV10 single point with density of states (56 atoms, 60 k-points, 360-point k-mesh for the density of states): 2.6 min on 16 vCPUs (AMD EPYC)."]}}